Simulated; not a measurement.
{"formula": "LaCrSbO6", "space_group": "Cc", "property": "piezoelectric response", "method": {"name": "r²SCAN+U (U = 1 eV on Cr), from the Berry phases and stresses of strained cells, the Born charges and the vibrations at Γ, at 0 K, with those charges from Berry phases, and with the electronic permittivity in HSE06, in its magnetic order", "program": "dft", "known_error": "In our tests of r²SCAN on three crystals like wurtzite, d₃₃ was 2 to 20% from the measured one, and a soft crystal's coefficients, or those whose electrons' and atoms' parts largely cancel, can be much further off; none of those tests was on a magnet."}, "notes": ["Perturbation theory here doesn't take r²SCAN with spin, so the electronic permittivity, on which k² and g rest in part, is HSE06's. In our tests HSE06's electronic permittivity was 5% below the measured one in MnO, and 7 to 25% below PBEsol+U's in four oxides.", "The coefficients are the independent ones of one domain, in Voigt's notation, with x along a and y in the plane of a and b. e is for a held strain, and d for a free crystal. Both change sign in the inverted crystal.", "The values leave out spin–orbit coupling.", "The remaining notes are on the crystal's structure and ground state.", "In our tests on oxides, the gap in r²SCAN with a U missed measured ones by 0.5 eV on average, and was about as often too wide as too narrow.", "r²SCAN+U can choose the wrong magnetic order, or give one to a crystal that really has none.", "With a U, an order of the d orbitals can distort a crystal far more than it really does."], "caution": "The crystal's structure or ground state is in some doubt; see the notes after the results.", "values": {"largest_longitudinal_e_C_per_m2": 0.72, "largest_longitudinal_d_pC_per_N": 5.9, "largest_shear_d_pC_per_N": 8.0, "size_of_hydrostatic_d_pC_per_N": 3.3, "largest_longitudinal_g_mV_m_per_N": 36.0, "largest_thickness_coupling_k2_percent": 1.5, "largest_shear_thickness_coupling_k2_percent": 1.3, "largest_clamped_film_e31f_C_per_m2": 0.36, "largest_harvesting_figure_GPa": 0.89, "e_C_per_m2": {"e11": -0.69, "e12": -0.33, "e13": -0.42, "e15": -0.03, "e24": 0.04, "e26": -0.17, "e31": -0.06, "e32": 0.04, "e33": -0.03, "e35": -0.28}, "d_pC_per_N": {"d11": -3.0, "d12": 1.0, "d13": -1.3, "d15": -2.6, "d24": 2.1, "d26": -3.2, "d31": -2.0, "d32": 2.0, "d33": -0.1, "d35": -7.4}, "elastic_constants_GPa": {"C11": 255, "C12": 133, "C13": 91.3, "C22": 262, "C23": 95.6, "C33": 176, "C44": 56.5, "C55": 52.4, "C66": 71.0, "C15": -26.0, "C25": 27.5, "C35": 2.8, "C46": 25.5}}, "structure": {"cell": {"a": 5.131, "b": 8.992, "c": 10.411, "beta": 90.74}, "sites": [["La", "4a", 0, 0.0049, 0], ["Cr", "4a", 0.0004, 0.3355, 0.2501], ["Sb", "4a", 0.0109, 0.3356, 0.75], ["O", "4a", 0.1355, 0.4978, 0.1439], ["O", "4a", 0.1896, 0.1875, 0.1474], ["O", "4a", 0.2118, 0.1878, 0.6447], ["O", "4a", 0.322, 0.3127, 0.3525], ["O", "4a", 0.3288, 0.3145, 0.8561], ["O", "4a", 0.3933, 0.0109, 0.8548]], "relaxed_in": "r²SCAN+U (U = 1 eV on Cr)", "starting_structure": "a calculated one from the Alexandria database"}, "ground_state": {"method": "r²SCAN+U", "program": "dft", "energy_above_hull_meV_per_atom": 22, "magnetic_order": "antiferromagnetic"}, "notes_on_the_results": {"notes": ["The longitudinal e is largest in size along (x, y, z) = (0.93, 0.00, 0.36), at −0.72 C/m². Of that, +0.01 comes from the electrons with the atoms held, and −0.73 from the atoms' shifts, to which the vibration at 463 cm⁻¹ (89% O, by kinetic energy) gives −0.42.", "A plate's most nearly longitudinal thickness vibration has a coupling k² of up to 1.5%, with the plate's normal along (x, y, z) = (0.81, 0.00, 0.59). Along it, the static permittivity with the cell held is 18.4, and the stiffness against stretching is 188 GPa. A shear thickness vibration's k² is up to 1.3%, with the normal along (x, y, z) = (0.25, 0.38, 0.89). Its motion is along (x, y, z) = (0.88, −0.47, −0.05), with an e of 0.26 C/m² in size and a stiffness at zero field of 34.3 GPa. The static permittivity along that normal is 16.2.", "In a film that its substrate holds in the plane, the transverse coefficient e₃₁,f, which is the charge on its faces for a stretch in the plane, is up to 0.36 C/m² in size, with the film's normal along (x, y, z) = (0.43, 0.00, 0.90). With that normal, e₃₁,f is +0.36 C/m² for a stretch along (x, y, z) = (0.00, 1.00, 0.00), against +0.16 for one across that. Of the +0.36, −0.07 comes from the electrons with the atoms held, and +0.43 from the atoms' shifts, to which the vibration at 594 cm⁻¹ (72% O, 17% Cr and 11% Sb, by kinetic energy) gives +0.52. The harvesting figure e₃₁,f²/ε is up to 0.89 GPa, with the normal along (x, y, z) = (0.40, 0.00, 0.92), where the film's relative permittivity is 16.3.", "In size, the largest longitudinal d is 5.9 pC/N, along (x, y, z) = (0.76, 0.00, 0.65). The largest voltage coefficient g of a plate with electrodes on its faces, which is d over the free crystal's permittivity, both along its normal, is 36.0 mV m/N, along (x, y, z) = (0.72, 0.00, 0.69). The largest shear coefficient of any cut is 8.0 pC/N in size, with the field along (x, y, z) = (0.23, 0.32, 0.92), and the shear in a plane that contains the field. The hydrostatic coefficient, which is the polarisation that an equal pressure on all sides gives, is 3.3 pC/N in size.", "For comparison, the crystal was relaxed again and calculated wholly in PBEsol, with a U of 2.8 eV on Cr. Its volume there is 0.9% smaller. Its gap on the k-mesh is then 1.02 eV. That gives a largest longitudinal e of 0.75 C/m² and d of 6.4 pC/N. That relaxation, and any run in PBEsol with phonons or Berry phases, count in this record's times, but not in its values.", "The remaining notes are on the crystal's structure and ground state.", "The crystal's relaxation began in space group P-31c with 18 atoms in the primitive cell, and didn't keep that symmetry.", "Learned potentials relaxed some other structures of this formula and put them higher, and DFT didn't calculate them, so one may still be lower."]}, "run_times": {"this_property": ["r²SCAN+U finite-difference Γ-point phonons with their ground state (36 atoms, 54 k-points, spin-polarised): 39 min on 16 vCPUs (AMD EPYC).", "r²SCAN+U single point with Berry-phase polarisation, 64 runs (36 atoms, spin-polarised): from 62 s (112 k-points) to 6.1 min (160 k-points) on 16 vCPUs, summing to 3.6 h.", "HSE06 single point (36 atoms, 20 k-points, spin-polarised): 33 min on 16 vCPUs (AMD EPYC).", "HSE06 DFPT permittivity and Born charges with their ground state (36 atoms, 20 k-points, further k-points of its own for the field's response, spin-polarised): 14 min on 32 vCPUs (AMD EPYC).", "PBEsol+U single point, 2 runs (36 atoms, 24 k-points, spin-polarised): 36 to 40 s each on 4 vCPUs (AMD EPYC).", "PBEsol+U search for the lowest filling of the orbitals (36 atoms, 6 k-points, spin-polarised, light settings): 2.5 min on 4 vCPUs (AMD EPYC).", "PBEsol+U relaxation, 2 runs (36 atoms, spin-polarised): 62 s (24 k-points, 11 steps) and 77 s (90 k-points, 2 steps) on 16 vCPUs (AMD EPYC).", "PBEsol+U single point with band energies, 2 runs (36 atoms, 90 k-points, spin-polarised): 61 s (bands at 10 k-points) and 1.8 min (bands at 75 k-points) on 16 vCPUs (AMD EPYC).", "PBEsol+U DFPT Γ-point phonons, permittivity and Born charges with their ground state (36 atoms, 54 k-points, further k-points of its own for the field's response, spin-polarised): 20 min on 16 vCPUs (AMD EPYC).", "PBEsol+U single point with Berry-phase polarisation, 9 runs (36 atoms, 112 k-points, spin-polarised): 90 s to 2.6 min each on 16 vCPUs (AMD EPYC), summing to 19 min.", "Together these used 96 vCPU-hours."]}}